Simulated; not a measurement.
{"formula": "NaLi3GeO4", "space_group": "I4_1/a", "property": "electric field gradients and quadrupole couplings", "method": {"name": "r²SCAN", "program": "dft", "known_error": "In our tests on 74 crystals, 83 quadrupole couplings of various elements lay typically 10% from the measured ones, and within 25% four times in five, though small ones can be far off."}, "notes": ["The gradients are for atoms at rest. Vzz is the tensor's principal value of largest size. A coupling is the size of eQVzz/h, for the isotope's tabulated quadrupole moment Q (Stone, IAEA, INDC(NDS)-0833, 2021). A site's number counts its element's sites in the structure's order.", "The remaining notes are on the crystal's structure and ground state.", "The gap in r²SCAN is typically 20 to 30% too narrow, by our tests."], "caution": "Some of these results are doubtful; see the notes after them.", "values": {"sites": {"Na": {"Vzz_1e21_V_per_m2": 0.52, "asymmetry": 0.84, "Vzz_axis": "at 78° to its shortest bond (to O)", "isotope": "23Na", "quadrupole_coupling_size_MHz": 1.31, "highest_NQR_line_MHz": 0.728}, "Li1": {"Vzz_1e21_V_per_m2": 0.195, "asymmetry": 0.57, "isotope": "7Li", "quadrupole_coupling_size_MHz": 0.189, "highest_NQR_line_MHz": 0.099}, "Li2": {"Vzz_1e21_V_per_m2": 0.21, "asymmetry": 0.17, "isotope": "7Li", "quadrupole_coupling_size_MHz": 0.207, "highest_NQR_line_MHz": 0.104}, "Li3": {"Vzz_1e21_V_per_m2": 0.137, "asymmetry": 0.63, "isotope": "7Li", "quadrupole_coupling_size_MHz": 0.133, "highest_NQR_line_MHz": 0.071}, "Ge": {"Vzz_1e21_V_per_m2": 2.7, "asymmetry": 0.43, "isotope": "73Ge", "quadrupole_coupling_size_MHz": 12.8, "highest_NQR_line_MHz": 2.1}, "O1": {"Vzz_1e21_V_per_m2": 8.46, "asymmetry": 0.11, "isotope": "17O", "quadrupole_coupling_size_MHz": 5.23, "highest_NQR_line_MHz": 1.57}, "O2": {"Vzz_1e21_V_per_m2": 8.58, "asymmetry": 0.05, "isotope": "17O", "quadrupole_coupling_size_MHz": 5.31, "highest_NQR_line_MHz": 1.59}, "O3": {"Vzz_1e21_V_per_m2": 7.2, "asymmetry": 0.02, "isotope": "17O", "quadrupole_coupling_size_MHz": 4.46, "highest_NQR_line_MHz": 1.34}, "O4": {"Vzz_1e21_V_per_m2": 8.58, "asymmetry": 0.02, "isotope": "17O", "quadrupole_coupling_size_MHz": 5.31, "highest_NQR_line_MHz": 1.59}}}, "structure": {"origin_choice": 2, "cell": {"a": 11.02, "c": 12.715}, "sites": [["Na", "16f", 0.227, 0.011, 0.408], ["Li", "16f", 0.0089, 0.1053, 0.3186], ["Li", "16f", 0.0219, 0.0933, 0.0563], ["Li", "16f", 0.0285, 0.0873, 0.5635], ["Ge", "16f", 0.0333, 0.0743, 0.8072], ["O", "16f", 0.0529, 0.4022, 0.9215], ["O", "16f", 0.0608, 0.421, 0.6955], ["O", "16f", 0.082, 0.4218, 0.1842], ["O", "16f", 0.0861, 0.4147, 0.4483]], "relaxed_in": "r²SCAN", "starting_structure": "a measured one from the Crystallography Open Database"}, "ground_state": {"method": "r²SCAN", "program": "dft", "energy_above_hull_meV_per_atom": 0, "magnetic_order": "none"}, "notes_on_the_results": {"notes": ["Where the asymmetry is near 1, Vzz's sign and axis say little."]}, "run_times": {"this_property": ["r²SCAN single point with electric field gradients (72 atoms, 4×4×4 k-mesh): 24 s on 16 vCPUs (AMD EPYC)."]}}